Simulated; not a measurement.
{"formula": "ZnV2O4", "space_group": "Cm", "property": "orbital make-up of the electronic states", "method": {"name": "r²SCAN+U (U = 1 eV on V), with Löwdin's projections of the states", "program": "our DFT code", "known_error": "In our tests on eleven compounds of Cr to Ni, VASP's U, which acts on other orbitals than our DFT code's, gave the d states 1 to 9 points more of the valence edge, in one made the lowest empty state another band's, and moved the d states' centre up by up to 0.4 eV and the anion's p down by up to 0.6 in the five where those were compared, while another choice of orbitals often changes a share by 10 to 60% of itself."}, "notes": ["Our DFT code projects the states on free atoms' orbitals, made orthogonal by Löwdin's method, and our own script averages over energy, so counts and shares are approximate.", "A shell's centre is the mean energy of the middle 80% of its filled states, over all its element's atoms, and its marks are the means around their 10% and 90% points. Its count includes its share of the bonds, so a formally empty shell has one too.", "What a shell has below the lowest energy that is counted, as in the 2s bands of N, O and F, is left out, so its count can be short.", "In our tests against measurement (in arXiv:1505.05245 and arXiv:2007.11150), r²SCAN put the d states of Zn and Cd 1.6 to 3.2 eV too high.", "Energies are from the valence-band top, and states are counted down to −12 eV, or −17 for Zn 3d. A shell may have gaps between its marks, so its centre is a mean and needn't be a level. Weight in a distant band can pull a mark far out, and the centre too.", "The U lowers the filled states of the shell that it acts on and raises the empty ones, so these figures depend on its size.", "The shares of the highest filled and the lowest empty state are means over any states that are degenerate with them. Those within 0.3 eV can differ, since a flatter band nearby can outweigh that state.", "The rest of the states lies in shells that aren't named, such as most elements' outer s, or in no orbital, as between the atoms. Most metals' empty p shells aren't projected on, so their neighbours' counts and shares take in part of that weight.", "The remaining notes are on the crystal's structure and ground state.", "In our tests on oxides, the gap in r²SCAN with a U missed measured ones by 0.5 eV on average, and was about as often too wide as too narrow.", "r²SCAN+U can choose the wrong magnetic order, or give one to a crystal that really has none.", "With a U, an order of the d orbitals can distort a crystal far more than it really does."], "caution": "The crystal's structure or ground state is in some doubt; see the notes after the results.", "structure": {"cell": {"a": 10.318, "b": 5.943, "c": 5.945, "beta": 124.68}, "sites": [["Zn", "2a", 0, 0, 0], ["Zn", "2a", 0.3756, 0, 0.1257], ["V", "2a", 0.376, 0, 0.6326], ["V", "2a", 0.7542, 0, 0.26], ["V", "4b", 0.1278, 0.2474, 0.6302], ["O", "2a", 0.13, 0, 0.8544], ["O", "2a", 0.1337, 0, 0.4024], ["O", "2a", 0.6232, 0, 0.8663], ["O", "2a", 0.6251, 0, 0.3994], ["O", "4b", 0.3646, 0.2336, 0.8563], ["O", "4b", 0.3857, 0.2376, 0.3961]], "relaxed_in": "r²SCAN+U (U = 1 eV on V)", "starting_structure": "a calculated one from the Materials Project"}, "values": {"filled_shells": {"Zn 3d": {"electrons_per_atom": 9.9, "centre_eV": -6.02, "lower_mark_eV": -7.0, "upper_mark_eV": -3.6}, "V 3d": {"electrons_per_atom": 3.1, "centre_eV": -2.55, "lower_mark_eV": -6.2, "upper_mark_eV": -0.3}, "O 2p": {"electrons_per_atom": 5.1, "centre_eV": -4.66, "lower_mark_eV": -6.8, "upper_mark_eV": -2.5}}, "shares_within_0.3_eV_of_the_valence_band_top_percent": {"V 3d": 75, "O 2p": 23, "Zn 3d": 1, "the rest": 2}, "shares_within_0.3_eV_of_the_conduction_band_bottom_percent": {"V 3d": 88, "O 2p": 9, "the rest": 3}, "shares_of_the_highest_filled_state_percent": {"V 3d": 72, "O 2p": 26, "the rest": 2}, "shares_of_the_lowest_empty_state_percent": {"V 3d": 87, "O 2p": 9, "the rest": 4}}, "ground_state": {"method": "r²SCAN+U", "program": "our DFT code", "energy_above_hull_meV_per_atom": 73, "magnetic_order": "antiferromagnetic"}, "notes_on_the_results": {"notes": ["The remaining notes are on the crystal's structure and ground state.", "The crystal's structure is within 0.1 Å of space group R3m.", "The crystal's relaxation began in space group R3m with 14 atoms in the primitive cell, and didn't keep that symmetry.", "The crystal lies 73 meV per atom above another structure of this formula, one from the Materials Project in space group I4_1/a.", "The electrons with a U may settle in several states, and this is the lowest that a search found in this cell."]}, "run_times": {"this_property": ["Our DFT code, r²SCAN+U single point with density of states (28 atoms, 5×5×5 k-mesh, 11×11×11 k-mesh for the density of states, spin-polarised): 7.2 min on 16 vCPUs (AMD EPYC)."]}}